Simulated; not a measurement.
{"formula": "Mn3CoAs2", "space_group": "P-4m2", "property": "electric field gradients and quadrupole couplings", "method": {"name": "r²SCAN", "program": "dft", "known_error": "In our tests on 74 crystals, none a known magnet or with a U, 83 quadrupole couplings lay typically 10% from the measured ones, but small ones can be far off, and in four salts with nearly degenerate d orbitals Fe's Mössbauer splittings were mostly 1.6 to 3 times too large."}, "notes": ["The gradients are for atoms at rest. Vzz is the tensor's principal value of largest size. A coupling is the size of eQVzz/h, for the isotope's tabulated quadrupole moment Q (Stone, IAEA, INDC(NDS)-0833, 2021). A site's number counts its element's sites in the structure's order.", "The gradients are those of the magnetic state, whose order, uneven filling of the orbitals or slight distortion can give a site a gradient or an asymmetry that the structure's symmetry forbids. Where it makes a site's atoms differ, the largest is given. An NQR line leaves out the hyperfine field of that order, which would split it.", "The remaining notes are on the crystal's structure and ground state.", "r²SCAN puts the magnetic metals Cr, Fe and Co too low in energy beside many of their compounds, so one that has been made can seem unstable, most of all where that element is among its competing phases.", "r²SCAN can give a metal moments that are too large, or that the real one lacks, and can choose the wrong order.", "r²SCAN's large moments on Mn made several metals' volumes over 5% too large in our tests."], "caution": "Some of these results are doubtful; see the notes after them.", "structure": {"cell": {"a": 3.781, "c": 6.252}, "sites": [["Mn", "1a", 0, 0, 0], ["Mn", "2g", 0, 0.5, 0.3294], ["Co", "1b", 0.5, 0.5, 0], ["As", "2g", 0, 0.5, 0.736]], "relaxed_in": "r²SCAN", "starting_structure": "a calculated one from the Alexandria database"}, "values": {"sites": {"Mn1": {"Vzz_1e21_V_per_m2": 2.05, "asymmetry": 0.0, "isotope": "55Mn", "quadrupole_coupling_size_MHz": 16.3, "highest_NQR_line_MHz": 4.9}, "Mn2": {"Vzz_1e21_V_per_m2": -1.71, "asymmetry": 0.09, "isotope": "55Mn", "quadrupole_coupling_size_MHz": 13.6, "highest_NQR_line_MHz": 4.08}, "Co": {"Vzz_1e21_V_per_m2": 7.84, "asymmetry": 0.0, "isotope": "59Co", "quadrupole_coupling_size_MHz": 79.6, "highest_NQR_line_MHz": 17.1}, "As": {"Vzz_1e21_V_per_m2": 3.32, "asymmetry": 0.27, "Vzz_axis": "at right angles to c", "isotope": "75As", "quadrupole_coupling_size_MHz": 25.0, "highest_NQR_line_MHz": 12.7}}}, "ground_state": {"method": "r²SCAN", "program": "dft", "energy_above_hull_meV_per_atom": 16, "magnetic_order": "antiferromagnetic"}, "notes_on_the_results": {"notes": ["By Löwdin's projections, As's p orbital along the axis of Vzz holds 1.41 electrons, and the two across it 1.44 each on average. These counts move charge from anions to cations, so they compare only between sites with like neighbours, and to about 0.03 electron. In our tests an imbalance of under 0.2 electron followed the gradient poorly.", "At Mn1, Mn2 and Co, a coarser mesh of k-points may change the gradient by up to a quarter, or by 0.04 × 10²¹ V/m² where it is small."]}, "run_times": {"this_property": ["r²SCAN single point with electric field gradients, 2 runs (12 atoms, spin-polarised): 38 s (486 k-points) and 59 s (1,152 k-points) on 16 vCPUs (AMD EPYC).", "r²SCAN single point (12 atoms, 486 k-points, spin-polarised): 34 s on 16 vCPUs (AMD EPYC).", "Together these used 35 vCPU-minutes."]}}